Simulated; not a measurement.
{"formula": "Na2Ba2UO2S4", "space_group": "P-1", "property": "point defect", "of": {"defect": "O on S's site", "site": ["S", "2i", 0.1016, 0.1988, 0.6177]}, "method": {"name": "r²SCAN supercell at one k-point, searched from several starting structures in PBEsol, corrected for its size, and set against HSE06's band edges", "program": "VASP 6.6.1, with our DFT code for the band edges and the permittivity, and pydefect 0.10.1 for the correction", "known_error": "This sort of defect wasn't checked systematically, but donors' levels deeper than 0.1 eV were 0.4 eV from measured ones on average, and anion vacancies' 0.6 eV, and localised holes were up to 0.8 eV too deep; formation energies were 0.5 eV off for Schottky and Frenkel pairs, nearly all in halides, and a like calculation of neutral oxygen vacancies was 0.8 eV off."}, "notes": ["An electron that might trap itself beside it wasn't sought. Only the nearest neighbours are listed, so longer bonds may be left out. HSE06 often makes so wide a gap too narrow, by a few tenths of an eV or, in the widest, by over 2 eV, so levels may lie further from one edge or both than is given, and one just inside the true gap may be missed. The edges' error also passes into the formation energies of charged states, and of those with a shallow or localised carrier.", "The remaining notes are on the crystal's structure and ground state.", "The gap in r²SCAN is typically 20 to 30% too narrow, by our tests."], "caution": "Some of these results are doubtful; see the notes after them.", "structure": {"cell": {"a": 6.394, "b": 6.744, "c": 6.793, "alpha": 81.21, "beta": 67.13, "gamma": 72.77}, "sites": [["Na", "2i", 0.1291, 0.4063, 0.2104], ["Ba", "2i", 0.4187, 0.8095, 0.3247], ["U", "1a", 0, 0, 0], ["O", "2i", 0.2353, 0.0845, 0.0445], ["S", "2i", 0.1016, 0.1988, 0.6177], ["S", "2i", 0.319, 0.6576, 0.8196]], "relaxed_in": "r²SCAN", "starting_structure": "a measured one from the Crystallography Open Database"}, "values": {"host_band_gap_eV": 2.56, "stable_charges": [1, 0], "transition_levels": [{"charges": "+1/0", "above_valence_band_eV": 0.51, "below_conduction_band_eV": 2.05, "kind": "hole localised at the defect"}], "formation_energy_with_fermi_level_at_valence_band_top_eV": {"+1": -0.05, "0": 0.46}, "formation_energy_with_fermi_level_in_mid_gap_eV": 0.46, "growth_for_these_energies": {"favours_the_defect": "most", "chemical_potentials_from_elements_at_0_K_eV": {"O": -2.49, "S": -0.51}, "in_equilibrium_with": ["solid BaS from the Materials Project", "solid Na₂S from the Materials Project", "solid Na₂SO₄ from the Materials Project", "solid NaUO₃ from the Materials Project"]}, "opposite_growth": {"chemical_potentials_from_elements_at_0_K_eV": {"O": -2.58, "S": -0.14}, "in_equilibrium_with": ["solid NaBa₃US₆ (structure by analogy)", "solid NaS₂ from the Materials Project", "solid Na₃US₄ from Alexandria"], "adds_to_formation_energy_eV": 0.45}, "unpaired_electrons": {"+1": 1, "0": 0}, "capture_of_a_carrier": {"charge_before": 1, "captures": "electron", "zero_phonon_line_eV": 2.05, "relaxation_energy_eV": 0.71, "mean_phonon_energy_meV": 29, "huang_rhys_factor": 24.2, "classical_barrier_to_nonradiative_capture_eV": 0.63, "emission_peak_if_radiative_eV": 1.34, "emission_width_at_300_K_eV": 0.47}}, "ground_state": {"method": "r²SCAN", "program": "our DFT code", "energy_above_hull_meV_per_atom": 0, "magnetic_order": "none"}, "notes_on_the_results": {"notes": ["Charges from +2 to −2 were calculated, in a supercell of 55 atoms whose images lie 10.6 Å apart. There, at one mean-value k-point, away from Γ, VASP relaxed 17 defect structures with PBEsol, and then, with r²SCAN, the best at each charge that the defect held. A relaxation stops, often at its first step in the second functional, once it is predicted to gain under 4 meV more in the first or 8 meV in the second, and that gain is counted. One that runs out of steps may have up to 50 meV left. The size correction (after Kumagai and Oba) uses a static permittivity of 10.6 to 15.3 by axis. Of two sites it is on the one that is lowest at a charge of 0, by 0.16 eV in PBEsol. Its other charges were started only there, and on another site its levels may differ.", "Aligned by the mean electrostatic potential, HSE06's valence-band top lies 0.34 eV below r²SCAN's, and its conduction-band bottom 0.79 eV above r²SCAN's, whose gap is 1.42 eV with the supercell's settings. These values leave out spin–orbit coupling, which narrows the ground state's gap by 0.07 eV. Unless it is said below, a deep level stays put while those edges move, so its depth changes by that edge's shift.", "At the level (+1/0) the hole is localised on a pair of S that were 3.89 Å apart. Its energy is taken from the orbital that it empties, in the distorted cell with that orbital filled, since r²SCAN would spread it out, and moves with the valence-band top from r²SCAN to HSE06.", "At a charge of 0, it has 1 U at 2.01 Å, 1 Na at 2.99 Å and 3 Ba at 3.04 to 3.15 Å, where S had 1 U at 2.67 Å, 2 Na at 2.81 to 2.87 Å and 3 Ba at 3.21 Å (of which 1 Na is now 3.60 Å away), and lies 0.6 Å off the site. At a charge of +1 the defect has the localised hole. It is shared by two S, which close from 3.89 to 3.21 Å and hold 36% and 32% of its orbital.", "At a charge of +1 the defect can capture an electron from the conduction-band bottom, which frees 2.05 eV. The atoms then move, by 5.5 amu^½ Å in mass-weighted distance, and give 0.71 eV to phonons, so the emission peaks at 1.34 eV. Of that relaxation, 0.21 eV is the correction for the cell's size, mostly for the ions' polarisation beyond it. The motion and its forces are only those within the cell. By the forces that set off that motion, the phonons' mean energy is 29 meV, and so the Huang–Rhys factor is 24. That makes the band 0.34 eV wide at half its height in the cold, and 0.47 eV at 300 K. The two states' parabolas cross 0.63 eV up, which is the classical barrier to capture without light. Any error in HSE06's gap passes into these energies. Stiff modes rule the phonons' mean energy, so the Huang–Rhys factor is a lower bound. The electron is taken from its band's edge, though by this method it first traps itself in this crystal, by 0.49 eV, which would lower the zero-phonon line by as much. In our tests in GaN, this method's emission peaks were 0.15 to 0.9 eV too low.", "Much of the conduction-band bottom lies on U, whose 5f levels r²SCAN misplaces, so the defect's levels are less sure than usual.", "By this method a hole also traps itself in the perfect crystal, by 0.33 eV, so no more than the rest of its depth binds it to the defect.", "With the Fermi level at the valence-band top, the formation energy is 2.59 eV at a charge of +2. By these runs that charge is never stable, and in a larger cell the defect may not keep it.", "O₂ is taken as no richer than at 1000 K and 1 bar, and all else is at 0 K. With the Fermi level less than 0.05 eV above the valence-band top its energy is below zero, so it would form until it had pushed the Fermi level back."]}, "run_times": {"this_property": ["Our DFT code, r²SCAN single point (11 atoms, 36 k-points): 7 s on 4 vCPUs (AMD EPYC).", "Our DFT code, HSE06 single point with band energies (11 atoms, 75 k-points, bands at 4 k-points): 3.0 min on 32 vCPUs (AMD EPYC).", "Our DFT code, r²SCAN single point with band energies (11 atoms, 80 k-points, bands at 4 k-points): 20 s on 4 vCPUs (AMD EPYC).", "Our DFT code, r²SCAN DFPT Γ-point phonons, permittivity and Born charges with their ground state (11 atoms, 120 k-points, 288-point k-mesh for the field's response in a reduced basis, 8×8×8 k-mesh for the sum of the electric susceptibility): 7.3 min on 16 vCPUs (AMD EPYC).", "pydefect, finite-size charge corrections, 22 runs: 2 to 4 s each on 4 vCPUs, summing to 51 s.", "Its runs, timed or not, include those on the perfect crystal, and any on an element, but not those behind its hull of competing phases."]}}